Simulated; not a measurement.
{"formula": "C7H5ClN4O", "space_group": "P2_1/c", "property": "orbital make-up of the electronic states", "method": {"name": "r²SCAN+rVV10, with Löwdin's projections of the states", "program": "our DFT code", "known_error": "In our tests on 61 crystals, our DFT code and VASP agreed within 0.05 eV on a centre and 1 point on a share nine times in ten, but another choice of orbitals often changes a share by 10 to 60% of itself, and typically moves a centre by 0.1 eV, or by 0.3 for an early metal's d and 0.7 for a metal's p."}, "notes": ["Our DFT code projects the states on free atoms' orbitals, made orthogonal by Löwdin's method, and our own script averages over energy, so counts and shares are approximate.", "A shell's centre is the mean energy of the middle 80% of its filled states, over all its element's atoms, and its marks are the means around their 10% and 90% points. Its count includes its share of the bonds, so a formally empty shell has one too.", "Energies are from the valence-band top, and states are counted down to −12 eV. A shell may have gaps between its marks, so its centre is a mean and needn't be a level. Weight in a distant band can pull a mark far out, and the centre too.", "The shares of the highest filled and the lowest empty state are means over any states that are degenerate with them. Those within 0.3 eV can differ, since a flatter band nearby can outweigh that state.", "The rest of the states lies in shells that aren't named, such as most elements' outer s, or in no orbital, as between the atoms.", "The remaining notes are on the crystal's structure and ground state.", "In a crystal of molecules, the gap in r²SCAN+rVV10 was typically 35 to 45% narrower than by G₀W₀ in our tests."], "caution": "Some of these results are doubtful; see the notes after them.", "structure": {"cell": {"a": 7.297, "b": 6.109, "c": 17.831, "beta": 100.32}, "sites": [["C", "4e", 0.1435, 0.0305, 0.2251], ["C", "4e", 0.1635, 0.6288, 0.6714], ["C", "4e", 0.225, 0.4981, 0.8011], ["C", "4e", 0.2652, 0.6816, 0.1931], ["C", "4e", 0.3249, 0.6892, 0.8214], ["C", "4e", 0.3291, 0.7291, 0.9617], ["C", "4e", 0.3474, 0.6496, 0.2688], ["H", "4e", 0.066, 0.1791, 0.208], ["H", "4e", 0.0996, 0.6054, 0.6123], ["H", "4e", 0.213, 0.1245, 0.3439], ["H", "4e", 0.2804, 0.558, 0.1511], ["H", "4e", 0.4266, 0.503, 0.2874], ["O", "4e", 0.2275, 0.2099, 0.964], ["N", "4e", 0.3822, 0.2361, 0.0053], ["N", "4e", 0.4079, 0.72, 0.8994], ["N", "4e", 0.4049, 0.2429, 0.5798], ["N", "4e", 0.4572, 0.7445, 0.5236], ["Cl", "4e", 0.1003, 0.7166, 0.9625]], "relaxed_in": "r²SCAN+rVV10", "starting_structure": "a measured one from the Crystallography Open Database"}, "values": {"filled_shells": {"C 2p": {"electrons_per_atom": 2.8, "centre_eV": -4.6, "lower_mark_eV": -9.7, "upper_mark_eV": -0.8}, "H 1s": {"electrons_per_atom": 0.7, "centre_eV": -5.4, "lower_mark_eV": -9.5, "upper_mark_eV": -2.8}, "O 2p": {"electrons_per_atom": 4.5, "centre_eV": -2.85, "lower_mark_eV": -7.5, "upper_mark_eV": -0.2}, "N 2p": {"electrons_per_atom": 3.0, "centre_eV": -5.77, "lower_mark_eV": -11.6, "upper_mark_eV": -1.4}, "Cl 3p": {"electrons_per_atom": 4.9, "centre_eV": -3.74, "lower_mark_eV": -7.3, "upper_mark_eV": -1.8}}, "shares_within_0.3_eV_of_the_valence_band_top_percent": {"O 2p": 38, "N 2p": 34, "C 2p": 21, "Cl 3p": 6, "the rest": 2}, "shares_within_0.3_eV_of_the_conduction_band_bottom_percent": {"N 2p": 52, "C 2p": 32, "O 2p": 9, "Cl 3p": 2, "the rest": 5}, "shares_of_the_highest_filled_state_percent": {"O 2p": 44, "N 2p": 34, "C 2p": 19, "Cl 3p": 1, "the rest": 1}, "shares_of_the_lowest_empty_state_percent": {"N 2p": 47, "C 2p": 39, "O 2p": 6, "Cl 3p": 2, "H 1s": 1, "the rest": 5}}, "ground_state": {"method": "r²SCAN+rVV10", "program": "our DFT code", "energy_above_hull_meV_per_atom": 482, "magnetic_order": "none"}, "notes_on_the_results": {"notes": ["What a shell has below the lowest energy that is counted, as in the 2s bands of N, O and F, is left out, so its count can be short. That limit may run through a band here, so the marks and centres of N 2p may depend on it."]}, "run_times": {"this_property": ["Our DFT code, r²SCAN+rVV10 single point with density of states (72 atoms, 48 k-points, 288-point k-mesh for the density of states): 3.3 min on 16 vCPUs (Intel Xeon)."]}}